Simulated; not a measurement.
{"formula": "Rb6US6", "space_group": "R-3", "property": "spin–orbit splittings at the band edges", "method": {"name": "r²SCAN with spin–orbit coupling", "program": "dft", "known_error": "In our tests on 11 semiconductors with no atom heavier than tellurium, r²SCAN's split-off energies were typically 5% under the measured ones (in Carrier and Wei, arXiv:cond-mat/0403409), while its gaps are usually too narrow, and its spin splittings have had only one test against measurement (Sakano et al., arXiv:1205.3005)."}, "notes": ["The bands, and so the gap, were made self-consistent with spin–orbit coupling, with no atom moved.", "The crystal has an inversion, which with time reversal keeps every level twofold, so no band's spins are split.", "Coordinates of k are in the reciprocal axes of the conventional cell.", "The remaining notes are on the crystal's structure and ground state.", "The gap in r²SCAN+rVV10 is typically 20 to 30% too narrow, by our tests.", "With spin–orbit coupling a gap in r²SCAN+rVV10 is usually too narrow, so it needn't be nearer the real one than the gap without."], "caution": "The crystal's structure or ground state is in some doubt; see the notes after the results.", "values": {"r²SCAN_gap_without_the_coupling_eV": 1.24, "r²SCAN_gap_with_the_coupling_eV": 1.07, "valence_top_at": "near k = (0, 0.04, 0.58)", "conduction_bottom_at": "Γ", "valence_spin_splitting_meV": 0, "valence_spin_splitting_coefficient_α_eV_Å": 0, "conduction_spin_splitting_meV": 0, "conduction_spin_splitting_coefficient_α_eV_Å": 0}, "structure": {"cell": {"a": 13.049, "c": 7.916}, "sites": [["Rb", "18f", 0.055, 0.2696, 0.6181], ["U", "3a", 0, 0, 0], ["S", "18f", 0.031, 0.1774, 0.1853]], "relaxed_in": "r²SCAN+rVV10", "starting_structure": "a guess, made by putting other elements into another crystal's structure, and relaxing or resizing it with learned potentials"}, "ground_state": {"method": "r²SCAN+rVV10", "program": "dft", "energy_above_hull_meV_per_atom": 0, "magnetic_order": "none"}, "notes_on_the_results": {"notes": ["Without the coupling, neither edge is a threefold level that lies clear of the other bands, so no split-off energy is given.", "The remaining notes are on the crystal's structure and ground state.", "The crystal's relaxation moved far from the starting structure."]}, "run_times": {"this_property": ["r²SCAN single point, 2 runs (13 atoms): 7 s (3×3×3 k-mesh) and 14 s (5×5×5 k-mesh) on 4 vCPUs (Intel Xeon).", "r²SCAN single point with band energies, 3 runs (13 atoms, 3×3×3 k-mesh): from 18 s (bands at 33 k-points) to 24 s (bands at 20 k-points) on 4 vCPUs (Intel Xeon), summing to 61 s.", "r²SCAN+SOC single point with band energies (13 atoms, 3×3×3 k-mesh, with a search for the band edges over many further k-points): 7 s on 16 vCPUs (AMD EPYC).", "Together these used 7.3 vCPU-minutes."]}}